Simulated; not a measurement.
{"formula": "CaAl2Si2O7(OH)2·H2O", "space_group": "Cmcm", "property": "relaxed structure and ground state", "method": {"name": "RPBE", "program": "dft", "in_general": "The crystal is relaxed with density functional theory in a plane-wave PAW code, using RPBE, a GGA functional, with spin. DFT starts from a learned potential's guess (PET-MAD or PET-OMat) where that lies near the starting structure, and from the starting structure too where the guess goes far. A few collinear magnetic orders are tried wherever a moment survives, and the relaxation keeps the starting symmetry unless such an order lowers it. All this is at 0 K, for perfectly ordered crystals, without zero-point energy, spin–orbit coupling, a Hubbard U or long-range dispersion forces."}, "values": {"volume_Å3_per_atom": 9.49, "density_g_per_cm3": 2.89, "formation_energy_eV_per_atom": -2.174, "band_gap_eV": 5.1, "least_direct_gap_eV": 5.1, "magnetic_order": "none"}, "structure": {"cell": {"a": 5.971, "b": 9.037, "c": 13.371}, "sites": [["Ca", "4c", 0, 0.1627, 0.25], ["Al", "8d", 0.25, 0.25, 0], ["H", "8f", 0, 0.0393, 0.5619], ["H", "8f", 0, 0.1627, 0.6892], ["Si", "8f", 0, 0.4818, 0.6323], ["O", "4c", 0, 0.4534, 0.25], ["O", "4c", 0, 0.8976, 0.25], ["O", "8f", 0, 0.1457, 0.5518], ["O", "8f", 0, 0.3602, 0.0667], ["O", "16h", 0.2275, 0.3826, 0.6146]], "relaxed_in": "RPBE", "starting_structure": "a measured one from the Crystallography Open Database", "before_relaxation": {"space_group": "Cmcm", "cell": {"a": 5.85, "b": 8.79, "c": 13.122}, "sites": [["Ca", "4c", 0, 0.1667, 0.25], ["Al", "8d", 0.25, 0.25, 0], ["H", "8f", 0, 0.0383, 0.561], ["H", "8f", 0, 0.1623, 0.6886], ["Si", "8f", 0, 0.4807, 0.6328], ["O", "4c", 0, 0.4504, 0.25], ["O", "4c", 0, 0.8899, 0.25], ["O", "8f", 0, 0.1382, 0.5477], ["O", "8f", 0, 0.3629, 0.0648], ["O", "16h", 0.2273, 0.3785, 0.617]]}}, "measured": ["Measured at 295 K: a = 5.850 Å, b = 8.790 Å and c = 13.122 Å (Kolesov et al., European Journal of Mineralogy, 2007; COD 9010839). The relaxed volume is 6.9% larger. In the measured cell, the relaxed fractional coordinates put every atom within 0.09 Å of its measured place."], "notes_on_the_results": {"notes": ["Relaxed CaAl₂Si₂O₇(OH)₂·H₂O: space group Cmcm, 38 atoms in the primitive cell, 9.49 Å³ per atom, 2.89 g/cm³", "Neighbours: Ca has 8 O (6 at 2.40 to 2.63 and 2 at 3.03 Å) [2 more O at 3.53 Å]. Al has 6 O (2 at 1.90, 2 at 1.95 and 2 at 2.00 Å) [AlO₆ octahedron, angles 80 to 100°]. H1 has 1 O at 0.97 Å, and faces 1 O at 2.26 Å (O–H···O 130°). H2 has 1 O at 0.98 Å, and faces 1 O at 1.84 Å (O–H···O 141°). Si has 4 O (2 at 1.64 and 2 at 1.68 Å) [SiO₄ tetrahedron, angles 101 to 113°]. O1 has 2 Si at 1.68 Å (139° apart) and 1 Ca at 2.63 Å. O2 has 2 H at 0.98 Å (112° apart) and 1 Ca at 2.40 Å. O3 has 1 H at 0.97 Å and 2 Al at 1.90 Å (Al–O–Al 104°). O4 has 1 Si at 1.68 Å, 2 Al at 2.00 Å and 1 Ca at 3.03 Å. O5 has 1 Si at 1.64 Å, 1 Al at 1.95 Å (Si–O–Al 120°) and 1 Ca at 2.47 Å. The shortest Al–Al distance is 2.99 Å, Al–Si 3.12 Å, Si–Si 3.15 Å, Ca–Si 3.58 Å and Ca–Al 3.74 Å.", "Formation energy: −2.174 eV per atom, from fcc Ca (space group Fm-3m), fcc Al (space group Fm-3m), H₂ molecules, Si (space group Fd-3m) and O₂ molecules.", "Magnetism: no moments survive from a start with parallel spins.", "Band gap (RPBE): 5.10 eV, direct, at Γ."]}, "run_times": {"this_calculation": ["The learned potential PET-MAD, first guess at the structure, which DFT may not use (38 atoms): 12 s on 4 vCPUs (Intel Xeon).", "RPBE single point (38 atoms, 30 k-points, spin-polarised): 15 s on 4 vCPUs (AMD EPYC).", "RPBE single point (38 atoms, 147 k-points): 8 s on 16 vCPUs (AMD EPYC).", "RPBE relaxation (38 atoms, 30 k-points, 7 steps): 10 s on 16 vCPUs (AMD EPYC).", "RPBE single point with band energies (38 atoms, 24 k-points, bands at 60 k-points): 11 s on 16 vCPUs (AMD EPYC).", "RPBE single point with band energies (38 atoms, 24 k-points, bands at 5 k-points): 8 s on 4 vCPUs (AMD EPYC).", "Together these used 10 vCPU-minutes."]}}